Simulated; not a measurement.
{"formula": "La4SiTeS2", "space_group": "P2/m", "property": "plasma frequency and Fermi velocity", "method": {"name": "r²SCAN+rVV10", "program": "The DFT code and BoltzTraP2 26.3.1", "known_error": "In our tests on 28 metals, its plasma frequencies missed the measured ones by 13% in the median and were mostly too high, most of all in the magnets Fe and FeSn, at 1.7 and 2.6 times the measured."}, "notes": ["BoltzTraP2 interpolated the bands from 5083 irreducible k-points. The sums over the Fermi surface are at 300 K, without spin–orbit coupling. The plasma frequency is Drude's, unscreened. All electrons are taken to have one mean free path λ, which isn't calculated. Correlations that make electrons heavier are left out."], "values": {"plasma_frequency_eV": 3.31, "rms_fermi_velocity_1e5_m_per_s": 5.51, "resistivity_times_mean_free_path_1e-16_ohm_m2": 25.9, "lowest_plasma_frequency_eV": 2.9, "highest_plasma_frequency_eV": 3.72, "resistivity_times_mean_free_path_along_best_axis_1e-16_ohm_m2": 21.8, "resistivity_times_mean_free_path_along_worst_axis_1e-16_ohm_m2": 32.4}, "structure": {"cell": {"a": 7.409, "b": 4.323, "c": 7.591, "beta": 109.3}, "sites": [["La", "2m", 0.2675, 0, 0.7717], ["La", "2n", 0.2565, 0.5, 0.2392], ["Si", "1a", 0, 0, 0], ["Te", "1f", 0, 0.5, 0.5], ["S", "1e", 0.5, 0.5, 0], ["S", "1g", 0.5, 0, 0.5]], "relaxed_in": "r²SCAN+rVV10", "starting_structure": "a calculated one from the Alexandria database"}, "ground_state": {"method": "r²SCAN+rVV10", "program": "dft", "energy_above_hull_meV_per_atom": 48, "magnetic_order": "none"}, "notes_on_the_results": {"notes": ["The plasma frequency is 3.72 eV at 3° from a, 3.26 along b and 2.90 at 3° from the normal to the ab plane, with a root mean square of 3.31. On their own k-mesh, these sums have 0.40 states per eV and atom at the Fermi level.", "The resistivity times λ is 21.8 × 10⁻¹⁶ Ω m² along a, 25.5 along b and 32.4 normal to the ab plane, with a harmonic mean of 25.9."]}, "run_times": {"this_property": ["r²SCAN+rVV10 single point with band energies, 11 runs (8 atoms, 224 k-points): from 12 s (bands at 100 k-points) to 47 s (bands at 1,808 k-points) on 16 vCPUs (AMD EPYC), summing to 4.8 min.", "BoltzTraP2, band interpolation and Boltzmann transport, 4 runs (8 atoms): from 3 s (3 bands, 100 irreducible k-points) to 12 s (4 bands, 1,808 irreducible k-points) on 4 vCPUs (Intel Xeon), summing to 22 s.", "BoltzTraP2, band interpolation and Boltzmann transport (8 atoms, 4 bands, 5,083 irreducible k-points): 58 s on 32 vCPUs (AMD EPYC).", "Together these used 1.8 vCPU-hours."]}}